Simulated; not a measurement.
{"formula": "Ba2InRuO6", "space_group": "Fm-3m", "property": "surface energy and band edges", "of": {"face": "(1 1 1)", "terminations": ["In, with BaO3 at 1.23 Å beneath it as cut", "BaO3, with Ru at 1.15 Å beneath it as cut"]}, "method": {"name": "r²SCAN on a slab, with HSE06 for the band edges that are marked so", "program": "dft"}, "notes": ["The cut breaks 20.5 Ba–O (2.91 Å) and 10.3 In–O (2.15 Å) bonds per nm², for the two new faces together.", "The slab's two sides differ, so its energy and stress are their means, and any pair of numbers is in the order of the terminations.", "The slab is bare and stoichiometric. A learned potential (PET-OMat) chose its cut and starting positions, from which r²SCAN relaxed it, with its middle held.", "The remaining notes are on the crystal's structure and ground state.", "r²SCAN can choose the wrong magnetic order, or give one to a crystal that really has none."], "caution": "Some of these results are doubtful; see the notes after them.", "structure": {"cell": {"a": 8.216}, "sites": [["Ba", "8c", 0.25, 0.25, 0.25], ["In", "4a", 0, 0, 0], ["Ru", "4b", 0.5, 0.5, 0.5], ["O", "24e", 0.2614, 0, 0]], "relaxed_in": "r²SCAN", "starting_structure": "a calculated one from the Alexandria database", "slab": {"atoms": 100, "thickness_A": 23.7, "surface_cell": {"a": 5.81, "b": 10.06, "gamma": 90.0}}}, "values": {"mean_surface_energy_J_per_m2": null, "ionisation_energy_eV": null, "electron_affinity_eV": null}, "ground_state": {"method": "r²SCAN", "program": "dft", "energy_above_hull_meV_per_atom": 0, "magnetic_order": "antiferromagnetic"}, "notes_on_the_results": {"notes": ["The slab, or the cell that it's set against, may not have kept the crystal's state of spins and orbitals, since the slab has under a quarter of that cell's gap. So its figures are unreliable, and none is given as a value.", "The remaining notes are on the crystal's structure and ground state.", "Without a U, the gap in r²SCAN of a compound with moments on an open d shell can be several times too narrow.", "The ground state leaves out spin–orbit coupling, which is strong on Ru, and can change or remove the moments, and with them the order and any gap."], "on_the_method": {"known_error": "None applies, since it gives no value."}}, "run_times": {"this_property": ["The learned potential PET-OMat, first guess at the structure, which DFT may not use (20 atoms): 10 s on 4 vCPUs (AMD EPYC).", "The learned potential PET-OMat, screening and relaxations of candidate slabs, 4 runs: from 66 s (at most 96 atoms, 1 face) to 9.8 min (at most 200 atoms, 2 faces) on 16 vCPUs, summing to 17 min.", "r²SCAN single point, 15 runs (spin-polarised): from 23 s (40 atoms, 25 k-points, cell with vacuum) to 17 min (100 atoms, 60 k-points, cell with vacuum) on 16 vCPUs (AMD EPYC), summing to 62 min.", "r²SCAN single point, 5 runs (spin-polarised): from 18 s (20 atoms, 48 k-points) to 40 s (40 atoms, 9 k-points, cell with vacuum) on 4 vCPUs (AMD EPYC), summing to 2.2 min.", "r²SCAN relaxation in a fixed cell, 10 runs (spin-polarised, cell with vacuum): from 24 s (40 atoms, 9 k-points, 5 steps) to 11 min (100 atoms, 28 k-points, 6 steps) on 16 vCPUs (AMD EPYC), summing to 35 min.", "HSE06 single point with band energies (20 atoms, 32 k-points, bands at 1 k-point, spin-polarised): 34 s on 16 vCPUs (AMD EPYC).", "r²SCAN single point with band energies (20 atoms, 32 k-points, bands at 1 k-point, spin-polarised): 14 s on 4 vCPUs (AMD EPYC).", "r²SCAN single point with band energies, 3 runs (spin-polarised, cell with vacuum): from 88 s (60 atoms, 25 k-points, bands at 17 k-points) to 14 min (100 atoms, 60 k-points, bands at 18 k-points) on 16 vCPUs (AMD EPYC), summing to 18 min.", "HSE06 single point, 4 runs (spin-polarised, cell with vacuum): from 2.2 min (40 atoms, 9 k-points) to 8.6 min (60 atoms, 8 k-points) on 16 vCPUs (AMD EPYC), summing to 19 min.", "Together these used 41 vCPU-hours.", "These runs were for 4 cuts of its faces together."]}}